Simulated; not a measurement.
{"material": "Sn(100) on LaAlO₃(11−20) (rhombohedral perovskite structure)", "family": "metal films on oxides and halides", "design": {"metal": "Sn(100)", "substrate": "LaAlO3(11-20)"}, "interface": "Sn(100) on LaAlO₃(11−20) (rhombohedral perovskite structure)", "metal_structure": "β-tin", "model": "A clean film on a clean face, at 0 K. It is strained to a common cell with at least six of its atoms to a layer, and never to a smaller one or a multiple of that, even where the two lattices match, so it usually meets the face at many different sites. The work of adhesion is the work to part them, or twice the metal's surface energy if that is less. The contact angle follows from it by the Young–Dupré equation.", "method": "r²SCAN+rVV10 with PAW at 450 eV, in the DFT code. The learned potential PET-MAD searched for the face's reconstruction and the film's placing, and DFT relaxed the lowest that it found, with the ceramic's lower half held and the film's outer layers rigid. There is no dipole correction. Each material's crystal and surface energy, and an insulator's band edges, were calculated once beforehand, and aren't among this design's timed runs.", "check_against_measurements": {"summary": "The work of adhesion was compared with published wetting, mostly read at second hand (Harding 1970, Ogino 1973, Li 1992, Gladkikh 2015, and others). Nearly all is of liquid drops, whose works were divided by 0.78, the median ratio of the liquids' measured tensions to the calculated surface energies. On 46 pairs, changes were 0.73 J/m² off, against 0.84 for predicting none, but changes of substrate alone were no better than predicting none, and Fe, Co and Ni on silica came out about 1 J/m² too low. So the least change is supported only for a change of metal. A single contact angle, fitted to all pairs, does better, at 0.60. Pairs that reacted in the laboratory were left out, though some are allowed here, such as Ti on MgO. The angle was not scored, and the height and the barrier are unchecked. Three pairs that were found later, on Y₂O₃ and BaTiO₃, were missed by 0.4 to 0.6 J/m², and leave those figures nearly as they are. Only 16 of the listed crystals were compared, so the rest are unchecked, as are films of Sb, Bi and compounds.", "properties": {"work of adhesion": {"bar": "missed, with an error in a change of 0.73 J/m² where at most 0.45 was allowed, and 73% of signs right where 80% were needed", "least_change_taken_as_resolved": "0.8 J/m²"}}, "failed": {"a work of adhesion's change between two substrates": "an error in a change of 0.68 J/m², against a bar of 0.45 and 0.60 for predicting no change"}}, "known_limit": "The work to part is the strained film's, while the metal's surface energy is the unstrained one. The contact angle, the cap on the work of adhesion and any interface energy therefore mix the two, and may be biased where the strain changes the film's area by over 5%, as it does in this cell. The size of that bias wasn't calculated.", "warnings": ["To fit the cell, the film is strained by over 7% in one direction, far more than a thick film would hold. The work to part is that strained film's, while the metal's surface energy, which sets the contact angle and caps the work of adhesion, is the unstrained one."], "work_of_adhesion_J_per_m2": 0.79, "work_to_part_J_per_m2": 0.79, "work_to_part_before_sides_relax_J_per_m2": 0.99, "work_to_part_by_PET_MAD_J_per_m2": 0.44, "given_back_as_sides_relax_J_per_m2": {"film": 0.06, "ceramic": 0.13}, "contact_angle_degrees": 71, "metal_surface_energy_J_per_m2": 0.59, "ceramic_surface_energy_mean_of_both_faces_J_per_m2": 1.86, "first_layer_above_highest_ceramic_atom_angstrom": 2.19, "first_layer_to_nearest_ceramic_atom": {"Sn–O": {"least_angstrom": 2.18, "mean_angstrom": 2.94, "film_atoms": 14, "film_atoms_near_the_least": 4, "near_means_within_angstrom": 0.35}, "Sn–La": {"least_angstrom": 3.58, "mean_angstrom": 3.68, "film_atoms": 14, "film_atoms_near_the_least": 14, "near_means_within_angstrom": 0.35}, "Sn–Al": {"least_angstrom": 3.37, "mean_angstrom": 3.78, "film_atoms": 14, "film_atoms_near_the_least": 6, "near_means_within_angstrom": 0.35}}, "in_the_top_angstrom_of_a_cell_of_the_bare_face": "3 O and 2 La", "area_angstrom2": 121.3, "film_principal_strains": [0.0275, -0.0893], "angle_as_laid_between_film_shortest_in_plane_bond_and_face_shortest_repeat_degrees": 16.9, "k_mesh": [5, 1, 1], "electron_barrier_with_HSE06_edges_eV": 1.52, "ceramic_HSE06_gap_on_its_mesh_eV": 5.29, "barrier_range_over_the_middle_atoms_eV": 0.32, "barrier_definition": "The bulk's HSE06 conduction edge, lined up on the electrostatic potential at the slab's middle atoms, less the slab's r²SCAN+rVV10 Fermi level. The range is the span of those atoms' line-ups. That span is between single sites of a thin, relaxed slab, and isn't the mean's error. In 173 test designs the innermost atoms alone moved the mean by at most about 0.25 eV.", "bulk_HSE06_and_r2SCAN_edges_seconds_on_16_CPUs": 36, "crystals": ["LaAlO₃ is indexed in R-3c, with a = 5.353 Å, c = 13.077 Å, as DFT relaxed it. It started from the Crystallography Open Database's entry 1521190, which PET-MAD relaxed first."], "structure_relaxed_by_PET_MAD": {"cell_angstrom": [[-0.014, 5.344, 0.0], [-22.691, 0.0, 0.0], [0.0, 0.0, 32.382]], "elements": ["O", "O", "O", "O", "O", "O", "O", "O", "O", "La", "La", "La", "La", "La", "La", "Al", "Al", "Al", "Al", "Al", "Al", "O", "O", "O", "O", "O", "O", "O", "O", "O", "O", "O", "O", "O", "O", "O", "O", "O", "O", "La", "La", "La", "La", "La", "La", "Al", "Al", "Al", "Al", "Al", "Al", "O", "O", "O", "O", "O", "O", "O", "O", "O", "O", "O", "O", "O", "O", "O", "O", "O", "O", "La", "La", "La", "La", "La", "La", "Al", "Al", "Al", "Al", "Al", "Al", "O", "O", "O", "O", "O", "O", "O", "O", "O", "O", "O", "O", "O", "O", "O", "O", "O", "O", "La", "La", "La", "La", "La", "La", "Al", "Al", "Al", "Al", "Al", "Al", "O", "O", "O", "O", "O", "O", "O", "O", "O", "Sn", "Sn", "Sn", "Sn", "Sn", "Sn", "Sn", "Sn", "Sn", "Sn", "Sn", "Sn", "Sn", "Sn", "Sn", "Sn", "Sn", "Sn", "Sn", "Sn", "Sn", "Sn", "Sn", "Sn", "Sn", "Sn", "Sn", "Sn", "Sn", "Sn", "Sn", "Sn", "Sn", "Sn", "Sn", "Sn", "Sn", "Sn", "Sn", "Sn", "Sn", "Sn", "Sn", "Sn", "Sn", "Sn", "Sn", "Sn", "Sn", "Sn", "Sn", "Sn", "Sn", "Sn", "Sn", "Sn"], "positions_angstrom": [[-3.806, 1.671, 5.5], [-11.37, 1.671, 5.5], [-18.934, 1.671, 5.5], [-7.553, 3.668, 5.5], [-15.117, 3.668, 5.5], [-22.68, 3.668, 5.5], [-1.905, 5.341, 6.412], [-9.469, 5.341, 6.412], [-17.032, 5.341, 6.412], [-1.898, 2.67, 6.418], [-9.462, 2.67, 6.418], [-17.026, 2.67, 6.418], [-5.68, 2.669, 6.457], [-13.243, 2.669, 6.457], [-20.807, 2.669, 6.457], [-0.032, 5.124, 6.594], [-7.596, 5.124, 6.594], [-15.159, 5.124, 6.594], [-3.764, 0.216, 6.594], [-11.328, 0.216, 6.594], [-18.892, 0.216, 6.594], [-5.687, 5.342, 6.539], [-13.251, 5.342, 6.539], [-20.814, 5.342, 6.539], [-3.74, 3.911, 7.615], [-11.304, 3.911, 7.615], [-18.868, 3.911, 7.615], [-0.057, 1.429, 7.616], [-7.62, 1.429, 7.616], [-15.184, 1.429, 7.616], [-0.078, 4.144, 8.091], [-7.641, 4.144, 8.091], [-15.205, 4.144, 8.091], [-3.719, 1.197, 8.091], [-11.282, 1.197, 8.091], [-18.846, 1.197, 8.091], [-5.68, 2.671, 9.063], [-13.244, 2.671, 9.063], [-20.807, 2.671, 9.063], [-5.687, 5.342, 9.209], [-13.25, 5.342, 9.209], [-20.814, 5.342, 9.209], [-1.904, 5.342, 9.22], [-9.468, 5.342, 9.22], [-17.032, 5.342, 9.22], [-3.802, 2.677, 9.187], [-11.365, 2.677, 9.187], [-18.929, 2.677, 9.187], [-22.686, 2.665, 9.187], [-7.558, 2.665, 9.187], [-15.122, 2.665, 9.187], [-1.898, 2.671, 9.292], [-9.462, 2.671, 9.292], [-17.026, 2.671, 9.292], [-7.461, 1.261, 10.464], [-15.025, 1.261, 10.464], [-22.589, 1.261, 10.464], [-3.898, 4.082, 10.464], [-11.462, 4.082, 10.464], [-19.026, 4.082, 10.464], [-7.468, 3.933, 10.614], [-15.032, 3.933, 10.614], [-22.596, 3.933, 10.614], [-3.891, 1.41, 10.614], [-11.455, 1.41, 10.614], [-19.019, 1.41, 10.614], [-1.908, 5.341, 11.82], [-9.466, 5.34, 11.797], [-17.033, 5.338, 11.783], [-1.894, 2.675, 11.836], [-9.463, 2.673, 11.833], [-17.034, 2.668, 11.83], [-5.682, 2.672, 11.841], [-13.248, 2.672, 11.826], [-20.811, 2.674, 11.841], [-22.682, 5.35, 11.88], [-7.565, 5.352, 11.898], [-15.144, 5.348, 11.883], [-3.806, -0.007, 11.889], [-11.35, -0.008, 11.88], [-18.917, -0.009, 11.896], [-5.693, 5.343, 12.022], [-13.253, 5.343, 12.019], [-20.806, 5.339, 12.021], [-3.752, 3.874, 13.022], [-11.29, 3.876, 13.016], [-18.841, 3.869, 13.026], [-0.054, 1.478, 12.994], [-7.636, 1.476, 13.026], [-15.212, 1.458, 13.022], [-3.77, 1.186, 13.481], [-11.284, 1.192, 13.47], [-18.843, 1.173, 13.488], [-0.035, 4.139, 13.456], [-7.62, 4.168, 13.498], [-15.208, 4.15, 13.478], [-5.688, 2.694, 14.495], [-13.252, 2.663, 14.42], [-20.789, 2.626, 14.463], [-5.662, 5.333, 14.651], [-13.249, 5.349, 14.556], [-20.856, 5.352, 14.624], [-1.874, 5.347, 14.606], [-9.51, 5.329, 14.692], [-17.018, 5.347, 14.714], [-3.766, 2.793, 14.463], [-11.351, 2.796, 14.466], [-18.9, 2.787, 14.453], [-0.02, 2.533, 14.475], [-7.591, 2.551, 14.459], [-15.149, 2.544, 14.459], [-1.901, 2.653, 14.535], [-9.463, 2.714, 14.597], [-17.026, 2.644, 14.614], [-7.567, 1.148, 15.649], [-15.038, 1.154, 15.647], [-22.724, 1.103, 15.586], [-3.733, 4.18, 15.655], [-11.474, 4.192, 15.628], [-18.959, 4.18, 15.653], [-1.18, 6.646, 17.921], [-4.494, 6.675, 17.809], [-7.72, 6.66, 17.791], [-10.98, 6.683, 17.703], [-14.361, 6.675, 17.743], [-17.558, 6.683, 18.021], [-20.722, 6.664, 18.058], [-2.983, 3.987, 17.734], [-6.137, 3.981, 18.029], [-9.256, 3.981, 18.078], [-12.394, 3.992, 17.749], [-15.797, 3.988, 17.834], [-19.067, 3.993, 17.787], [-22.363, 3.95, 17.609], [0.255, 3.988, 20.662], [-2.972, 4.008, 21.025], [-6.213, 4.01, 20.916], [-9.462, 4.018, 20.953], [-12.695, 4.008, 20.97], [-15.921, 3.996, 20.773], [-19.193, 4.0, 21.058], [-1.175, 6.661, 20.986], [-4.4, 6.68, 20.751], [-7.648, 6.678, 21.06], [-10.917, 6.686, 20.698], [-14.139, 6.671, 21.02], [-17.383, 6.667, 20.903], [-20.627, 6.665, 20.944], [-1.671, 6.672, 23.948], [-4.913, 6.672, 23.948], [-8.155, 6.672, 23.948], [-11.396, 6.672, 23.948], [-14.638, 6.672, 23.948], [-17.879, 6.672, 23.948], [-21.121, 6.672, 23.948], [-2.475, 4.001, 23.948], [-5.716, 4.001, 23.948], [-8.958, 4.001, 23.948], [-12.2, 4.001, 23.948], [-15.441, 4.001, 23.948], [-18.683, 4.001, 23.948], [-21.924, 4.001, 23.948], [-0.044, 4.001, 26.882], [-3.285, 4.001, 26.882], [-6.527, 4.001, 26.882], [-9.768, 4.001, 26.882], [-13.01, 4.001, 26.882], [-16.252, 4.001, 26.882], [-19.493, 4.001, 26.882], [-0.861, 6.672, 26.882], [-4.102, 6.672, 26.882], [-7.344, 6.672, 26.882], [-10.586, 6.672, 26.882], [-13.827, 6.672, 26.882], [-17.069, 6.672, 26.882], [-20.311, 6.672, 26.882]]}, "structure_relaxed_by_DFT": {"cell_angstrom": [[-0.014, 5.344, 0.0], [-22.691, 0.0, 0.0], [0.0, 0.0, 32.382]], "elements": ["O", "O", "O", "O", "O", "O", "O", "O", "O", "La", "La", "La", "La", "La", "La", "Al", "Al", "Al", "Al", "Al", "Al", "O", "O", "O", "O", "O", "O", "O", "O", "O", "O", "O", "O", "O", "O", "O", "O", "O", "O", "La", "La", "La", "La", "La", "La", "Al", "Al", "Al", "Al", "Al", "Al", "O", "O", "O", "O", "O", "O", "O", "O", "O", "O", "O", "O", "O", "O", "O", "O", "O", "O", "La", "La", "La", "La", "La", "La", "Al", "Al", "Al", "Al", "Al", "Al", "O", "O", "O", "O", "O", "O", "O", "O", "O", "O", "O", "O", "O", "O", "O", "O", "O", "O", "La", "La", "La", "La", "La", "La", "Al", "Al", "Al", "Al", "Al", "Al", "O", "O", "O", "O", "O", "O", "O", "O", "O", "Sn", "Sn", "Sn", "Sn", "Sn", "Sn", "Sn", "Sn", "Sn", "Sn", "Sn", "Sn", "Sn", "Sn", "Sn", "Sn", "Sn", "Sn", "Sn", "Sn", "Sn", "Sn", "Sn", "Sn", "Sn", "Sn", "Sn", "Sn", "Sn", "Sn", "Sn", "Sn", "Sn", "Sn", "Sn", "Sn", "Sn", "Sn", "Sn", "Sn", "Sn", "Sn", "Sn", "Sn", "Sn", "Sn", "Sn", "Sn", "Sn", "Sn", "Sn", "Sn", "Sn", "Sn", "Sn", "Sn"], "positions_angstrom": [[-3.806, 1.671, 5.5], [-11.37, 1.671, 5.5], [-18.934, 1.671, 5.5], [-7.553, 3.668, 5.5], [-15.117, 3.668, 5.5], [-22.68, 3.668, 5.5], [-1.905, 5.341, 6.412], [-9.469, 5.341, 6.412], [-17.032, 5.341, 6.412], [-1.898, 2.67, 6.418], [-9.462, 2.67, 6.418], [-17.026, 2.67, 6.418], [-5.68, 2.669, 6.457], [-13.243, 2.669, 6.457], [-20.807, 2.669, 6.457], [-0.032, 5.124, 6.594], [-7.596, 5.124, 6.594], [-15.159, 5.124, 6.594], [-3.764, 0.216, 6.594], [-11.328, 0.216, 6.594], [-18.892, 0.216, 6.594], [-5.687, 5.342, 6.539], [-13.251, 5.342, 6.539], [-20.814, 5.342, 6.539], [-3.74, 3.911, 7.615], [-11.304, 3.911, 7.615], [-18.868, 3.911, 7.615], [-0.057, 1.429, 7.616], [-7.62, 1.429, 7.616], [-15.184, 1.429, 7.616], [-0.078, 4.144, 8.091], [-7.641, 4.144, 8.091], [-15.205, 4.144, 8.091], [-3.719, 1.197, 8.091], [-11.282, 1.197, 8.091], [-18.846, 1.197, 8.091], [-5.68, 2.671, 9.063], [-13.244, 2.671, 9.063], [-20.807, 2.671, 9.063], [-5.687, 5.342, 9.209], [-13.25, 5.342, 9.209], [-20.814, 5.342, 9.209], [-1.904, 5.342, 9.22], [-9.468, 5.342, 9.22], [-17.032, 5.342, 9.22], [-3.802, 2.677, 9.187], [-11.365, 2.677, 9.187], [-18.929, 2.677, 9.187], [-22.686, 2.665, 9.187], [-7.558, 2.665, 9.187], [-15.122, 2.665, 9.187], [-1.898, 2.671, 9.292], [-9.462, 2.671, 9.292], [-17.026, 2.671, 9.292], [-7.461, 1.261, 10.464], [-15.025, 1.261, 10.464], [-22.589, 1.261, 10.464], [-3.898, 4.082, 10.464], [-11.462, 4.082, 10.464], [-19.026, 4.082, 10.464], [-7.468, 3.933, 10.614], [-15.032, 3.933, 10.614], [-22.596, 3.933, 10.614], [-3.891, 1.41, 10.614], [-11.455, 1.41, 10.614], [-19.019, 1.41, 10.614], [-1.908, 5.347, 11.793], [-9.462, 5.343, 11.789], [-17.03, 5.346, 11.77], [-1.892, 2.676, 11.859], [-9.463, 2.668, 11.858], [-17.022, 2.67, 11.856], [-5.676, 2.673, 11.861], [-13.238, 2.67, 11.857], [-20.809, 2.674, 11.856], [-22.687, 5.352, 11.882], [-7.556, 5.345, 11.896], [-15.133, 5.345, 11.892], [-3.8, -0.002, 11.894], [-11.356, -0.008, 11.881], [-18.915, -0.001, 11.894], [-5.684, 5.342, 12.008], [-13.254, 5.341, 12.01], [-20.806, 5.343, 12.01], [-3.741, 3.88, 13.026], [-11.292, 3.846, 12.974], [-18.832, 3.882, 13.023], [-0.057, 1.499, 12.972], [-7.609, 1.467, 13.022], [-15.206, 1.46, 13.025], [-3.758, 1.195, 13.469], [-11.297, 1.202, 13.432], [-18.842, 1.19, 13.472], [-0.053, 4.143, 13.431], [-7.601, 4.156, 13.475], [-15.208, 4.148, 13.467], [-5.677, 2.686, 14.477], [-13.25, 2.693, 14.436], [-20.787, 2.653, 14.436], [-5.672, 5.342, 14.646], [-13.211, 5.34, 14.595], [-20.851, 5.345, 14.607], [-1.858, 5.354, 14.63], [-9.511, 5.336, 14.647], [-17.019, 5.345, 14.694], [-3.764, 2.804, 14.466], [-11.337, 2.808, 14.472], [-18.897, 2.804, 14.451], [-0.013, 2.535, 14.474], [-7.584, 2.542, 14.454], [-15.142, 2.539, 14.461], [-1.899, 2.646, 14.544], [-9.448, 2.698, 14.544], [-17.023, 2.656, 14.587], [-7.582, 1.158, 15.66], [-15.04, 1.155, 15.657], [-22.672, 1.072, 15.523], [-3.738, 4.19, 15.664], [-11.387, 4.27, 15.524], [-18.972, 4.184, 15.658], [-1.52, 6.662, 18.059], [-4.75, 6.707, 17.824], [-7.981, 6.7, 17.803], [-11.301, 6.765, 17.542], [-14.598, 6.69, 17.812], [-17.793, 6.692, 17.947], [-21.018, 6.648, 18.022], [-3.179, 3.992, 17.8], [-6.368, 3.996, 17.923], [-9.57, 4.024, 18.04], [-12.754, 4.046, 18.048], [-16.009, 3.984, 17.843], [-19.244, 3.99, 17.812], [-22.556, 3.92, 17.544], [0.02, 3.994, 20.589], [-3.206, 4.011, 21.044], [-6.427, 4.013, 20.856], [-9.688, 4.027, 20.965], [-12.904, 4.024, 20.978], [-16.167, 4.009, 20.81], [-19.428, 4.007, 21.057], [-1.359, 6.664, 20.993], [-4.621, 6.681, 20.782], [-7.845, 6.683, 21.056], [-11.099, 6.698, 20.591], [-14.325, 6.685, 21.035], [-17.57, 6.679, 20.884], [-20.841, 6.669, 20.935], [-1.867, 6.684, 23.952], [-5.108, 6.684, 23.952], [-8.35, 6.684, 23.952], [-11.592, 6.684, 23.952], [-14.833, 6.684, 23.952], [-18.075, 6.684, 23.952], [-21.316, 6.684, 23.952], [-2.67, 4.012, 23.952], [-5.912, 4.012, 23.952], [-9.154, 4.012, 23.952], [-12.395, 4.012, 23.952], [-15.637, 4.012, 23.952], [-18.878, 4.012, 23.952], [-22.12, 4.012, 23.952], [-0.239, 4.012, 26.886], [-3.481, 4.012, 26.886], [-6.722, 4.012, 26.886], [-9.964, 4.012, 26.886], [-13.206, 4.012, 26.886], [-16.447, 4.012, 26.886], [-19.689, 4.012, 26.886], [-1.056, 6.684, 26.886], [-4.298, 6.684, 26.886], [-7.54, 6.684, 26.886], [-10.781, 6.684, 26.886], [-14.023, 6.684, 26.886], [-17.264, 6.684, 26.886], [-20.506, 6.684, 26.886]]}, "run_times": ["search of a film's placings with PET-MAD (176 atoms): 210 s on 16 vCPUs (AMD EPYC).", "r²SCAN+rVV10 relaxation of a slab, 5 runs (56 to 176 atoms): 42 to 1,008 s each on 16 vCPUs (AMD EPYC, Intel Xeon).", "r²SCAN+rVV10 levels of a slab (176 atoms): 138 s on 16 vCPUs (AMD EPYC)."]}